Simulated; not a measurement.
{"formula": "BaMn2O(PO4)2", "space_group": "C2", "property": "a calculation that gave no result", "of": {"calculation": "a search for hops corrected by DFT", "settings": {"ion": "Ba", "by": "interstitial", "directions": 1}}, "method": {"name": "a search for hops corrected by DFT, for the crystal as relaxed in r²SCAN+U (U = 1.7 eV on Mn)", "program": "UPET 0.3.1, and the DFT code"}, "notes": ["The remaining notes are on the crystal's structure and ground state.", "In our tests on oxides, the gap in r²SCAN with a U missed measured ones by 0.5 eV on average, and was about as often too wide as too narrow.", "r²SCAN+U can choose the wrong magnetic order, or give one to a crystal that really has none."], "caution": "The crystal's structure or ground state is in some doubt; see the notes after the results.", "structure": {"cell": {"a": 8.942, "b": 4.941, "c": 8.478, "beta": 94.84}, "sites": [["Ba", "2a", 0, 0, 0], ["Mn", "4c", 0.1456, 0.4986, 0.6187], ["P", "4c", 0.1659, 0.4821, 0.2549], ["O", "2b", 0, 0.6779, 0.5], ["O", "4c", 0.0061, 0.4435, 0.7853], ["O", "4c", 0.2126, 0.3465, 0.4185], ["O", "4c", 0.2009, 0.787, 0.2568], ["O", "4c", 0.2527, 0.8309, 0.8671]], "relaxed_in": "r²SCAN+U (U = 1.7 eV on Mn)", "starting_structure": "a calculated one from the Materials Project"}, "ground_state": {"method": "r²SCAN+U", "program": "dft", "energy_above_hull_meV_per_atom": 30, "magnetic_order": "ferromagnetic", "kind_of_order_is_decided_in_this_method": false}, "notes_on_the_results": {"notes": ["No barrier is given for interstitial Ba, since DFT didn't settle the saddle in 10 steps from the learned potential's structure. The search ran in the learned potential PET-OMat, in a supercell of 56 atoms that repeats every 9.8 Å, with the crystal's lattice held. The interstitial is made by adding Ba²⁺, against a uniform background charge. As the potential relaxes it in this supercell, without DFT, the interstitial is at (0.00, 0.07, 0.50), with 5 O at 2.40 to 2.78 Å, 6 more O at 2.93 to 3.23 Å, 6 Mn at 3.05 to 3.55 Å and 5 P at 3.37 to 3.93 Å. Energies are counted from the interstitial's lowest form, and the potential's values, in the same supercell, are in brackets. Those values, all of the potential's other figures below and the lengths of the hops come from structures that the potential relaxed and DFT didn't. The hop calculated in r²SCAN+U is one of 5.11 Å along ⟨110⟩, with its saddle at 2.48 eV (1.69). DFT's steps broke off before they had settled the saddle at 2.48 eV, so that energy is only the last step's, and is no result. The potential's own energies, on structures that it relaxed and DFT didn't, give 1.69 eV in this supercell. Taken as they stand, DFT's give a path in the ab plane at 2.48 eV. That figure comes from a run that broke down, so it is no result. In the supercell the potential has 1.69 eV for the saddle that limits its own easiest path, and on the same structures, with no atom moved, a second potential, MACE-MPA-0, has 1.84 eV.", "The remaining notes are on the crystal's structure and ground state.", "The magnetic order is undecided, since the lowest states are too close to rank with confidence."]}, "run_times": {"this_calculation": ["The learned potential PET-OMat, relaxations and nudged elastic bands for an interstitial's hops, then single points of the smaller cell in MACE-MPA-0 (57 atoms, at least 1 path, minima and saddles relaxed again with 225 atoms): 23 min on 16 vCPUs (AMD EPYC).", "The learned potential PET-OMat, finite-difference Hessian to precondition DFT's steps, 2 runs (57 atoms): 23 to 24 s each on 4 vCPUs (Intel Xeon).", "r²SCAN+U single point, 17 runs (57 atoms, 1 k-point, spin-polarised, charged cell): 21 to 49 s each on 4 vCPUs (AMD EPYC), summing to 8.0 min.", "Together these used 6.8 vCPU-hours."]}}